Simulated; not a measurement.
{"formula": "TbFe2Al10", "space_group": "Cmcm", "property": "magnetic ground state among collinear orders", "method": {"name": "r²SCAN", "program": "our DFT code", "known_error": "On metals of V to Ni other than oxides and halides in our tests, it told rightly whether a magnet has a net moment or is an antiferromagnet in 82 of 96, made strong magnets' net moments 14% too large on average, and gave moments to 13 of 22 that have no magnetic order. Its competing phases and elements may have used one too. Put on one zero, their energies agreed within 0.13 meV per atom in nine of ten, but about one magnetic run in fifty ended in another state."}, "notes": ["The moments are spins alone, and a site's is that within a sphere whose radius is about 0.4 of its atom's shortest bond.", "Tb is calculated as trivalent, with its 4f electrons held in the core, so their moment and levels are left out. Its PAW file is pslibrary's, regenerated with an added f projector that was set by agreement with VASP."], "caution": "Some of these results are doubtful; see the notes after them.", "values": {"magnetic_order_without_4f_moments": "antiferromagnetic", "kind_of_order_is_decided_in_this_method": true, "net_moment_without_4f_moments_μB_per_formula_unit": 0.0, "site_moments_without_4f_moments_μB": {"Fe": [0.86, -0.86]}, "list_of_orders": [{"order": "the ground state's order (spins opposed in all of the Fe–Fe pairs at 4.43 Å, all at 4.45 Å and none at 5.04 Å)", "energy_meV_per_magnetic_atom": -5.4}, {"order": "spins opposed in all of the Fe–Fe pairs at 4.43 Å, half at 4.45 Å and none at 5.04 Å (0.7 μB on Fe)", "energy_meV_per_magnetic_atom": -2.3}, {"order": "spins opposed in all of the Fe–Fe pairs at 4.43 Å, none at 4.45 Å and none at 5.04 Å (0.6 μB on Fe)", "energy_meV_per_magnetic_atom": -0.5}, {"order": "spins opposed in none of the Fe–Fe pairs at 4.43 Å, all at 4.45 Å and all at 5.04 Å (0.4 μB on Fe)", "energy_meV_per_magnetic_atom": -0.2}, {"order": "no moments", "energy_meV_per_magnetic_atom": 0}]}, "structure": {"cell": {"a": 8.882, "b": 10.088, "c": 8.915}, "sites": [["Tb", "4c", 0, 0.1247, 0.25], ["Fe", "8d", 0.25, 0.25, 0], ["Al", "8e", 0.2275, 0, 0], ["Al", "8f", 0, 0.1598, 0.5973], ["Al", "8f", 0, 0.3756, 0.0509], ["Al", "8g", 0.1505, 0.6287, 0.25], ["Al", "8g", 0.2282, 0.3603, 0.25]], "relaxed_in": "r²SCAN", "starting_structure": "a calculated one from the Materials Project"}, "ground_state": {"method": "r²SCAN", "program": "our DFT code", "energy_above_hull_meV_per_atom": 0}, "notes_on_the_results": {"notes": ["By their coarse meshes of k-points, the list's energies can be several meV off.", "Spins are opposed in all of the Fe–Fe pairs at 4.44 Å and in all at 4.46 Å. The spins form alternating (101) layers, 3.1 Å apart. Only some starts reach its moments, and DFT often gives such a metal moments that the real one lacks, so this one's may not be real.", "This is the lowest state found from 21 collinear starts. The list's distances and energies, per Fe, are from rougher runs with fewer k-points, on the structure relaxed from parallel spins. With the two compared states relaxed and with the full k-points, this state lies 5.9 meV per Fe below the state without moments. The list leaves out further states, from −0.1 up."]}}